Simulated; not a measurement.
{"formula": "Y3Au", "space_group": "Pnma", "property": "Bader charges", "method": {"name": "r²SCAN, with Bader's analysis of the density", "program": "our DFT code", "known_error": "In our tests on over 100 crystals, our DFT code's and VASP's mean charges of an element differed by 0.01 e in the median, and by about 0.3 e at most, in perchlorates, where our DFT code's match a calculation with all the electrons."}, "notes": ["Sites are numbered by element in the order of the structure's list, and are given only where an element's atoms differ by 0.05 e or more.", "A Bader charge is not an oxidation state: in a salt it's usually smaller, and in an alloy it also counts how the atoms share the space.", "Our own script averages the atoms' charges, and gives any maximum of the density on a bond between two like atoms of a non-metal or metalloid to those atoms.", "Electrons between the atoms, as in an electride, count as an atom's unless the density has a maximum there.", "The values leave out spin–orbit coupling."], "caution": "The crystal's structure or ground state is in some doubt; see the notes after the results.", "values": {"mean_charges_e": {"Y": 0.99, "Au": -2.97}, "charges_of_unlike_sites_e": {"Y1": 1.12, "Y2": 0.93}, "mean_basin_volumes_Å3": {"Y": 24.6, "Au": 42.5}}, "structure": {"cell": {"a": 7.11, "b": 9.91, "c": 6.605}, "sites": [["Y", "4c", 0.021, 0.25, 0.1313], ["Y", "8d", 0.1834, 0.0596, 0.6836], ["Au", "4c", 0.3946, 0.25, 0.9485]], "relaxed_in": "r²SCAN", "starting_structure": "a calculated one from the Alexandria database"}, "ground_state": {"method": "r²SCAN", "program": "our DFT code", "energy_above_hull_meV_per_atom": 23, "magnetic_order": "ferromagnetic"}, "notes_on_the_results": {"notes": ["The remaining notes are on the crystal's structure and ground state.", "DFT often gives a metal weak moments that the real one lacks, so this one's may not be real."]}, "run_times": {"this_property": ["Our DFT code, r²SCAN single point with Bader charges (16 atoms, 200 k-points, spin-polarised): 73 s on 16 vCPUs (AMD EPYC)."]}}